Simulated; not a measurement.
{"formula": "SrCaPdAg", "space_group": "F-43m", "property": "relaxed structure and formation energy", "method": {"name": "r²SCAN", "program": "dft", "known_error": "On alloys and other crystals with few anions or none in our tests, it missed measured formation enthalpies by 0.05 eV per atom and volumes by 1.5% on average. Its competing phases and elements may have used any of our builds. Put on one zero, their energies agreed within 0.13 meV per atom in nine of ten, but about one magnetic run in fifty ended in another state."}, "notes": ["A learned potential took the relaxation's first steps, and DFT finished it. No distortion of lower symmetry was looked for, except any that an order of spins or orbitals brings, so the crystal may be unstable against one.", "The hull is built from a list of measured and predicted phases of these elements, in the same method. Most of those were relaxed by a learned potential and then loosely by DFT, which in a few left the potential's cell as it was.", "In our tests the cohesive energies of 22 transition metals missed by 0.4 eV per atom on average, and a compound carries its elements' errors in proportion.", "The states at the Fermi level are averaged over about 0.1 eV.", "The formation energy is relative to fcc Sr (ferromagnetic in r²SCAN, unlike the real metal; the moments lower that metal by about 8 meV per Sr atom), fcc Ca, fcc Pd (ferromagnetic in r²SCAN, unlike the real metal; the moments lower that metal by about 10 meV per Pd atom) and fcc Ag.", "Our list of phases has no other structure of this formula, so none was compared."], "structure": {"cell": {"a": 7.405}, "sites": [["Sr", "4a", 0, 0, 0], ["Ca", "4b", 0.5, 0.5, 0.5], ["Pd", "4c", 0.25, 0.25, 0.25], ["Ag", "4d", 0.75, 0.75, 0.75]], "relaxed_in": "r²SCAN", "before_relaxation": {"source": "a calculated one from the Alexandria database", "space_group": "F-43m", "cell": {"a": 7.47}, "sites": [["Sr", "4a", 0, 0, 0], ["Ca", "4b", 0.5, 0.5, 0.5], ["Pd", "4c", 0.25, 0.25, 0.25], ["Ag", "4d", 0.75, 0.75, 0.75]]}}, "values": {"formation_energy_eV_per_atom": -0.411, "energy_above_hull_meV_per_atom": 76, "cohesive_energy_eV_per_atom": 3.12, "band_gap_eV": 0.0, "states_at_fermi_level_per_eV_per_atom": 0.52, "unenhanced_sommerfeld_coefficient_mJ_per_K2_per_mol_of_atoms": 1.22, "density_g_per_cm3": 5.59, "volume_Å3_per_atom": 25.38, "magnetic_order": "none", "dimensions_of_bonding": 3, "is_polar": false, "nearest_neighbours_Å": {"Ca–Pd": 3.21, "Sr–Ag": 3.21, "Sr–Pd": 3.21}, "neighbours": {"Sr": "4 Pd at 3.21 Å, 4 Ag at 3.21 Å and 6 Ca at 3.70 Å", "Ca": "4 Pd at 3.21 Å, 4 Ag at 3.21 Å and 6 Sr at 3.70 Å", "Pd": "4 Sr at 3.21 Å, 4 Ca at 3.21 Å and 6 Ag at 3.70 Å", "Ag": "4 Sr at 3.21 Å, 4 Ca at 3.21 Å and 6 Pd at 3.70 Å"}, "lowest_mixture_of_other_formulas": [{"formula": "SrAg", "space_group": "Pnma", "share_of_atoms": 0.4, "formation_energy_eV_per_atom": -0.289, "structure_is_from": "the Materials Project"}, {"formula": "Ca2Pd2Ag", "space_group": "Immm", "share_of_atoms": 0.25, "formation_energy_eV_per_atom": -0.609, "structure_is_from": "the Materials Project"}, {"formula": "Sr2Ca3Pd4", "space_group": "P2_1/c", "share_of_atoms": 0.225, "formation_energy_eV_per_atom": -0.632, "structure_is_from": "Alexandria"}, {"formula": "Ca3Pd2", "space_group": "R-3", "share_of_atoms": 0.125, "formation_energy_eV_per_atom": -0.621, "structure_is_from": "the Materials Project"}], "energy_above_that_mixture_meV_per_atom": 76}, "notes_on_the_results": {"notes": ["No lower state came from starting with parallel spins."]}, "run_times": {"relaxation_and_ground_state": ["The learned potential PET-MAD, first guess at the structure, which DFT may not use (4 atoms): 9 s on 4 vCPUs (AMD EPYC).", "r²SCAN single point, 4 runs (4 atoms): from 5 s to 11 s (both of those: 7×7×7 k-mesh, spin-polarised, light settings) on 4 vCPUs, summing to 33 s.", "r²SCAN relaxation, 2 runs (4 atoms, 4 steps): 4 s (7×7×7 k-mesh) and 10 s (13×13×13 k-mesh) on 4 vCPUs (AMD EPYC).", "r²SCAN single point with band energies (4 atoms, 432 k-points, bands at 83 k-points): 14 s on 4 vCPUs (Intel Xeon).", "Together these used 4.7 vCPU-minutes."]}}